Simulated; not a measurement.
{"formula": "C12H12N2O4", "space_group": "Cc", "property": "relaxed structure and formation energy", "method": {"name": "r²SCAN+rVV10", "program": "dft", "known_error": "On molecular and organic crystals with hydrogen in our tests, none with a Hubbard U, it put 14 formation energies 0.1 eV per atom below their measured enthalpies, and made volumes 5% too small, on average. Its competing phases and elements may have used any of our builds. Put on one zero, their energies agreed within 0.13 meV per atom in nine of ten, but about one magnetic run in fifty ended in another state."}, "notes": ["The hull is built from a list of measured and predicted phases of these elements, in the same method. Most of those were relaxed by a learned potential and then loosely by DFT, which in a few left the potential's cell as it was.", "The formation energy leaves out zero-point energy, which matters with so much hydrogen, and in our tests those of compounds rich in N–H bonds lay 0.06 to 0.19 eV per atom below their measured enthalpies.", "The cohesive energy is relative to free atoms, and not to free molecules.", "An organic compound can lie far above the hull and still keep, since its bonds change only over high barriers.", "The groups are judged by their atoms' distances, and leave out bonds to metals.", "A label such as C1 counts that element's sites, in the structure's order.", "The formation energy is relative to graphite, H₂ molecules, O₂ molecules and N₂ molecules.", "Our list of phases has no other structure of this formula, so none was compared.", "In a crystal of molecules, the gap in r²SCAN+rVV10 was typically 35 to 45% narrower than by G₀W₀ in our tests."], "values": {"formation_energy_eV_per_atom": -0.31, "energy_above_hull_meV_per_atom": 196, "cohesive_energy_eV_per_atom": 5.03, "band_gap_eV": 3.64, "gap_is_direct": false, "least_direct_gap_eV": 3.7, "density_g_per_cm3": 1.52, "volume_Å3_per_atom": 9.05, "magnetic_order": "none", "covalent_groups_of_non_metals_per_formula_unit": {"C12H12N2O4": 1}, "dimensions_of_bonding": 0, "is_polar": true, "nearest_neighbours_Å": {"H–O": 0.98, "H–N": 1.04, "C–H": 1.08, "C–O": 1.22, "C–C": 1.35, "C–N": 1.37}, "neighbours": {"C1 and C6": "2 H at 1.09 Å (107 to 108° apart), 1 O at 1.42 to 1.43 Å and 1 C at 1.50 to 1.51 Å (O–C–C 112°)", "C2": "1 H at 1.08 Å, 1 C at 1.35 Å and 1 N at 1.37 Å (C–C–N 123°)", "C3, C8, C9 and C10": "1 H at 1.08 to 1.09 Å and 2 C at 1.35 to 1.43 Å (C–C–C 119 to 121°)", "C4": "1 O at 1.22 Å and 2 N at 1.37 and 1.40 Å", "C5 and C12": "3 C at 1.39 to 1.51 Å", "C7": "2 C at 1.38 and 1.39 Å and 1 N at 1.43 Å", "C11": "1 O at 1.24 Å, 1 N at 1.38 Å and 1 C at 1.43 Å", "H1": "1 N at 1.04 Å, facing 1 O at 1.68 Å (N–H···O 176°)", "H2, H4, H5, H6, H7, H8, H9, H11 and H12": "1 C at 1.08 to 1.09 Å", "H3 and H10": "1 O at 0.98 to 0.99 Å, facing 1 O at 1.66 to 1.70 Å (O–H···O 166 to 176°)", "O1 and O2": "1 H at 0.98 to 0.99 Å and 1 C at 1.42 to 1.43 Å", "O3 and O4": "1 C at 1.22 to 1.24 Å", "N1": "1 H at 1.04 Å and 2 C at 1.37 and 1.38 Å (C–N–C 127°)", "N2": "3 C (1 at 1.37, 1 at 1.40 and 1 at 1.43 Å)"}, "lowest_mixture_of_other_formulas": [{"formula": "C", "share_of_atoms": 0.383}, {"formula": "(NH4)2CO3·H2O", "space_group": "Pnma", "share_of_atoms": 0.283, "formation_energy_eV_per_atom": -0.855, "structure_is_from": "OQMD"}, {"formula": "NH3·H2O", "space_group": "Pbca", "share_of_atoms": 0.233, "formation_energy_eV_per_atom": -0.675}, {"formula": "H2O", "space_group": "R-3", "share_of_atoms": 0.1, "formation_energy_eV_per_atom": -1.067, "structure_is_from": "the Materials Project"}], "energy_above_that_mixture_meV_per_atom": 196}, "structure": {"cell": {"a": 4.12, "b": 22.68, "c": 11.721, "beta": 97.48}, "sites": [["C", "4a", 0, 0.0608, 0], ["C", "4a", 0.0025, 0.2675, 0.3161], ["C", "4a", 0.0706, 0.157, 0.1079], ["C", "4a", 0.1458, 0.2899, 0.1284], ["C", "4a", 0.1517, 0.0979, 0.0995], ["C", "4a", 0.2179, 0.4243, 0.8799], ["C", "4a", 0.2019, 0.1891, 0.2042], ["C", "4a", 0.3645, 0.0716, 0.1876], ["C", "4a", 0.4106, 0.1631, 0.2919], ["C", "4a", 0.4088, 0.1765, 0.8339], ["C", "4a", 0.4226, 0.1334, 0.7451], ["C", "4a", 0.4941, 0.1037, 0.2835], ["H", "4a", 0.06, 0.3767, 0.0827], ["H", "4a", 0.2986, 0.4675, 0.8535], ["H", "4a", 0.2737, 0.0512, 0.8734], ["H", "4a", 0.3228, 0.1644, 0.9139], ["H", "4a", 0.3413, 0.4722, 0.5318], ["H", "4a", 0.3464, 0.4119, 0.4376], ["H", "4a", 0.4358, 0.3971, 0.9023], ["H", "4a", 0.4248, 0.0251, 0.1817], ["H", "4a", 0.4003, 0.3221, 0.5417], ["H", "4a", 0.4196, 0.0362, 0.4741], ["H", "4a", 0.4939, 0.2663, 0.8806], ["H", "4a", 0.5079, 0.1882, 0.3675], ["O", "4a", 0.0673, 0.4295, 0.9826], ["O", "4a", 0.238, 0.0303, 0.9448], ["O", "4a", 0.2634, 0.2761, 0.0416], ["O", "4a", 0.3392, 0.0811, 0.7494], ["N", "4a", 0.0427, 0.346, 0.1478], ["N", "4a", 0.1102, 0.2496, 0.2162]], "relaxed_in": "r²SCAN+rVV10", "before_relaxation": {"source": "a measured one from the Crystallography Open Database", "space_group": "Cc", "cell": {"a": 4.354, "b": 22.74, "c": 11.768, "beta": 95.91}, "sites": [["C", "4a", 0, 0.0579, 0], ["C", "4a", 0.0025, 0.2665, 0.3095], ["C", "4a", 0.0664, 0.1547, 0.1044], ["C", "4a", 0.1398, 0.2884, 0.1208], ["C", "4a", 0.1466, 0.096, 0.0966], ["C", "4a", 0.1959, 0.4232, 0.8659], ["C", "4a", 0.1975, 0.1876, 0.1965], ["C", "4a", 0.352, 0.0708, 0.181], ["C", "4a", 0.3998, 0.1629, 0.2798], ["C", "4a", 0.4175, 0.1788, 0.8275], ["C", "4a", 0.4328, 0.1351, 0.7398], ["C", "4a", 0.4803, 0.1036, 0.2733], ["H", "4a", 0.0524, 0.373, 0.0834], ["H", "4a", 0.2634, 0.462, 0.8414], ["H", "4a", 0.2644, 0.046, 0.8764], ["H", "4a", 0.3554, 0.17, 0.8994], ["H", "4a", 0.3704, 0.472, 0.5304], ["H", "4a", 0.3744, 0.42, 0.4474], ["H", "4a", 0.3814, 0.396, 0.8824], ["H", "4a", 0.4124, 0.032, 0.1754], ["H", "4a", 0.4254, 0.329, 0.5534], ["H", "4a", 0.4264, 0.046, 0.4664], ["H", "4a", 0.4804, 0.265, 0.8684], ["H", "4a", 0.4834, 0.184, 0.3414], ["O", "4a", 0.0591, 0.4276, 0.9711], ["O", "4a", 0.2241, 0.0289, 0.9401], ["O", "4a", 0.2444, 0.2746, 0.0334], ["O", "4a", 0.3549, 0.0834, 0.7459], ["N", "4a", 0.0464, 0.3443, 0.1424], ["N", "4a", 0.1064, 0.2482, 0.2086]]}}, "measured": ["Measured at 296 K: a = 4.354 Å, b = 22.740 Å, c = 11.768 Å and β = 95.91° (Journal of Organic Chemistry, 2005; COD 4020402). The relaxed volume is 6.3% smaller. In the measured cell, the relaxed fractional coordinates put every atom but H within 0.11 Å of its measured place, and every H within 0.30 Å. A measured place of H is often rough, above all where it was found with X-rays, which hardly see H and put it too near the atom that it is bonded to."], "notes_on_the_results": {"notes": ["DFT reaches this structure both by itself and after a learned potential has taken the relaxation's first steps. No distortion of lower symmetry was looked for, except any that an order of spins or orbitals brings, so the crystal may be unstable against one.", "Its volume ends 6% smaller than in the measured structure from which it began. The calculation leaves out thermal and zero-point expansion.", "The strongest bonds, judged by their lengths, form separate C₁₂H₁₂O₄N₂ groups, and the shortest contact between those is H–O at 1.66 Å. Between atoms other than H it is O–O at 2.64 Å.", "No moments survive from a start with parallel spins.", "The band gap is indirect, from the zone-boundary point k = (0, 1, 0) to the zone-boundary point k = (0.5, 0.5, −0.5). The least direct gap lies at a point near k = (0.47, 0.58, 0.28). Here k is in the reciprocal axes of the conventional cell."]}, "run_times": {"relaxation_and_ground_state": ["The learned potential PET-MAD, first guess at the structure, which DFT may not use (60 atoms): 40 s on 4 vCPUs (AMD EPYC).", "r²SCAN+rVV10 single point, 2 runs (60 atoms, 20 k-points, spin-polarised): 19 to 26 s each on 16 vCPUs (Intel Xeon).", "r²SCAN+rVV10 relaxation, 5 runs (60 atoms): from 12 s (15 k-points, 2 steps) to 47 s (20 k-points, 13 steps) on 16 vCPUs (Intel Xeon), summing to 2.4 min.", "r²SCAN+rVV10 single point with band energies, 2 runs (60 atoms, 20 k-points): 28 s (bands at 39 k-points) and 32 s (bands at 68 k-points) on 16 vCPUs (Intel Xeon).", "Together these used 68 vCPU-minutes."]}}